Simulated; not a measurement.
{"reaction": "Al(Me-amd)3 + H2O → Al(OH)(Me-amd)2 + HMe-amd", "what": "Exchange of Me-amd in tris(N,N'-dimethylacetamidinato)aluminium with H2O, in the gas", "ligands": {"Me-amd": "N,N'-dimethylacetamidinato", "OH": "hydroxo"}, "about": "Each species is calculated as one uncharged molecule in vacuum, in its lowest form found, whatever its form in a real solid, liquid or vapour. Molecules are chosen to fill series, and some have never been made.", "series": ["Exchange of Me-amd in M(Me-amd)3 with H2O, in the gas", "Exchange of X in AlX3 with H2O, in the gas"], "method": {"program": "The DFT code, in Gaussian basis sets, with all electrons and scalar relativity (X2C).", "structures": "Shapes, conformers and spins were searched with the learned potential OrbMol-v2. The lowest few of each spin were then relaxed in PBE0-D3(BJ), which also gave the harmonic vibrations. That used x2c-TZVPPall on C and H, and the energies' basis on other atoms.", "energies": "Single points on those structures, each with a search for lower electronic states, in x2c-TZVPPall (quadruple zeta from K on) with added diffuse functions, and with no counterpoise correction. Open shells are unrestricted, and so is a singlet where that lowers it. Each species has the spin that is lowest in ωB97M-V, which is the main method. ωB97M(2) is a double hybrid.", "thermal_terms": "An ideal gas at 1 bar, of rigid rotors with PBE0-D3(BJ)'s unscaled harmonic vibrations. The entropy of modes under about 100 cm⁻¹ is damped by Grimme's formula. Only one conformer counts, so entropies and free energies of floppy molecules are rough. All the methods share these terms, and the spin–orbit shift.", "charges_and_bond_orders": "Intrinsic charges and spin populations come from the DFT code's own form of intrinsic atomic orbitals, and bond orders are Wiberg–Mayer indices in similar orbitals.", "spin_orbit_coupling": "Only degenerate radicals' first-order lowering is counted, from their PBE0 orbitals, or for a free atom from the DFT code's built-in PBE atom."}, "check_against_measurements": "This reaction counts as unchecked, as the check had too few cases like it. On 30 measured exchange enthalpies (nearly all the mean, per ligand, of replacing all of a centre's halides, methyls or hydrides with HF or water), ωB97M-V is off by a mean of 5 kJ/mol (11%), and passes the marks that were set beforehand.", "check_of_the_search": "Of 139 random reactions that were searched again, with 2.5 times the effort and other random starts, 0 of 263 species and 2 of 32 saddles came out over 4 kJ/mol lower. The largest fall in a barrier was 41 kJ/mol (13%). The reaction enthalpies moved by a mean of 0.1 kJ/mol (0.04%). That leaves out 1 whose repeat hadn't ended.", "products_less_reactants": {"enthalpy_at_298_K_kJ_per_mol": {"ωB97M-V": 4.6, "PBE0-D3(BJ)": 9.1, "r²SCAN-D4": 5.0, "ωB97M(2)": 3.8}, "agreement": "The 4 values leave its sign open, as at least one is within 4 kJ/mol of zero. They span 5 kJ/mol, or 115% of ωB97M-V's.", "its_parts_kJ_per_mol": {"ωB97M-V electronic energy": 0.7, "spin–orbit shift": 0.0, "PBE0-D3(BJ) zero-point energy": 9.3, "heating to 298 K": -5.4}, "PBE0-D3(BJ)_entropy_at_298_K_J_per_mol_K": 53, "ωB97M-V_Gibbs_energy_at_1_bar_kJ_per_mol": {"298 K": -11, "500 K": -25, "700 K": -40}, "D3(BJ)_dispersion's_part_of_PBE0's_value_kJ_per_mol": 21.1}, "barrier": {"path": "One step, in the reactant's spin, in which one molecule of the co-reactant binds to the centre, and passes a hydrogen to the leaving ligand's donor atom. No other mechanism was searched, and one may be faster. Any complex of the two reactants isn't calculated here. Where a Lewis acid meets a base such as NH3 or H2O, the barrier from their complex can be higher by 100 kJ/mol or more.", "search": "It's the lowest found in 32 tries with the learned potential OrbMol-v2, refined in PBE0-D3(BJ). Only the potential's own saddle, which lies close by, was followed downhill to both sides.", "check_against_measurements": "This kind of step is unchecked, as the check had no such case. A check on 9 measured activation energies (of β-hydride elimination from alkyls of B, Al and Ga, and of the decay of SiH4, Si2H6 and GeH4) missed its marks, as only 5 gave a saddle in PBE0. With ωB97M-V added for such saddles, 9 of the same cases give one, and ωB97M-V is off by a mean of 10 kJ/mol (6.3%), and most on Si2H6, whose saddle lies under its products. Its changes between like molecules are 83% off, and too few are clear for a verdict.", "notes": ["The saddle lies below the separate reactants, which first bind to each other.", "In enthalpy the saddle lies below the separate products, so parting those takes more than this barrier."], "from_the_separate_reactants_to_the_saddle_without_tunnelling": {"enthalpy_at_298_K_kJ_per_mol": {"ωB97M-V": -23.8, "PBE0-D3(BJ)": -31.7, "r²SCAN-D4": -38.8, "ωB97M(2)": -25.2}, "agreement": "The 4 values agree on its sign. They span 15 kJ/mol, or 63% of ωB97M-V's.", "its_parts_kJ_per_mol": {"ωB97M-V electronic energy": -21.7, "spin–orbit shift": 0.0, "PBE0-D3(BJ) zero-point energy": 9.3, "heating to 298 K": -11.4}, "PBE0-D3(BJ)_entropy_at_298_K_J_per_mol_K": -188, "ωB97M-V_Gibbs_energy_at_1_bar_kJ_per_mol": {"298 K": 32, "500 K": 67, "700 K": 101}, "D3(BJ)_dispersion's_part_of_PBE0's_value_kJ_per_mol": -10.0}, "saddle_in_PBE0-D3(BJ)": {"imaginary_wavenumber_cm⁻¹": 641, "breaking": [{"bond": "O–H", "length_Å": 1.182, "order": 0.42}, {"bond": "Al–N", "length_Å": 3.058, "order": 0.0}], "forming": [{"bond": "N–H", "length_Å": 1.283, "order": 0.42}, {"bond": "Al–O", "length_Å": 1.839, "order": 0.47}], "moving_hydrogen's_intrinsic_charge_e": 0.34, "centre's_intrinsic_charge_e": 1.22, "atoms_Å": "Al 0.000 0.000 0.000; C 2.410 -1.234 -0.946; N 1.044 -1.488 -0.554; C 0.577 -2.756 -0.600; C 1.481 -3.817 -1.171; N -0.613 -3.015 -0.154; C -1.147 -4.349 -0.201; H 2.586 -1.352 -2.023; H 3.129 -1.874 -0.422; H 2.663 -0.205 -0.694; H 2.306 -4.022 -0.484; H 1.925 -3.489 -2.112; H 0.948 -4.748 -1.344; H -0.555 -5.080 0.366; H -1.255 -4.736 -1.223; H -2.146 -4.341 0.238; C 1.121 -1.042 4.188; N 0.797 -0.459 2.916; C 1.356 0.627 2.457; C 2.372 1.377 3.268; N 1.011 1.087 1.244; C 1.509 2.394 0.865; H 0.497 -1.925 4.326; H 0.925 -0.370 5.032; H 2.164 -1.370 4.253; H 2.741 0.779 4.096; H 3.215 1.685 2.651; H 1.926 2.286 3.680; H 1.319 3.150 1.632; H 1.001 2.709 -0.043; H 2.586 2.399 0.653; C -2.917 0.353 -1.086; N -1.499 0.554 -1.056; C -0.784 1.124 -2.016; C -1.345 1.639 -3.299; N 0.489 1.152 -1.693; C 1.498 1.610 -2.599; H -3.203 -0.142 -0.159; H -3.476 1.294 -1.146; H -3.237 -0.287 -1.916; H -0.972 1.039 -4.133; H -1.021 2.667 -3.473; H -2.431 1.604 -3.304; H 1.770 0.855 -3.348; H 1.205 2.517 -3.142; H 2.407 1.849 -2.044; O -0.981 -0.856 1.299; H -0.184 -0.817 2.171; H -1.039 -1.778 0.906"}}, "rates": {"method": "Transition-state theory for this one path, with no tunnelling or recrossing, for a free precursor molecule in 100 Pa of the co-reactant. It's capped where the step or its reverse would outrun the collisions of hard spheres 5 Å across. Where the two bind by over about 90 kJ/mol, most of the precursor can be held as their complex, and reacts more slowly than this. It's the forward rate alone, in the high-pressure limit, so a small molecule at a reactor's pressure can be far slower, and a surface far faster. The rates aren't checked against measurements, and an error of 10 kJ/mol changes one 8-fold at 300 °C. The methods share their entropies, whose error can be tenfold too, and isn't in the spread.", "200 °C": {"log10_of_the_rate_per_s": {"ωB97M-V": 3.1, "PBE0-D3(BJ)": 3.9, "r²SCAN-D4": 4.7, "ωB97M(2)": 3.2}, "spread_across_methods_in_powers_of_ten": 1.7, "in_ωB97M-V": {"set_by": "the saddle", "ΔH_kJ_per_mol": -26, "log10_of_the_prefactor_of_exp(−ΔH/RT)_per_s": 0.2}}, "300 °C": {"log10_of_the_rate_per_s": {"ωB97M-V": 2.8, "PBE0-D3(BJ)": 3.5, "r²SCAN-D4": 4.2, "ωB97M(2)": 2.9}, "spread_across_methods_in_powers_of_ten": 1.4, "in_ωB97M-V": {"set_by": "the saddle", "ΔH_kJ_per_mol": -26, "log10_of_the_prefactor_of_exp(−ΔH/RT)_per_s": 0.4}}, "400 °C": {"log10_of_the_rate_per_s": {"ωB97M-V": 2.6, "PBE0-D3(BJ)": 3.2, "r²SCAN-D4": 3.8, "ωB97M(2)": 2.7}, "spread_across_methods_in_powers_of_ten": 1.2, "in_ωB97M-V": {"set_by": "the saddle", "ΔH_kJ_per_mol": -26, "log10_of_the_prefactor_of_exp(−ΔH/RT)_per_s": 0.6}}}, "species": [{"species": "Al(Me-amd)3", "name": "tris(N,N'-dimethylacetamidinato)aluminium", "formula": "C12H27AlN6", "spin": "singlet", "starts_relaxed": {"by the learned potential": 32, "by DFT, until clearly higher": 1}, "in_PBE0-D3(BJ)": {"bonds_to_the_centre": [{"ligand": "Me-amd", "count": 3, "binds": "by 2 of its 2 possible donor atoms", "distances_Å": {"Al–N": [1.988, 1.991]}, "sum_of_those_bonds'_orders": 0.86, "ligand's_intrinsic_charge_e": -0.37}], "angles_degrees": {"N–Al–N": [66, 99, 158, 159]}, "centre's_charge_e": {"intrinsic": 1.12, "Bader": 2.52}, "dipole_moment_D": 0.01, "highest_filled_level_eV": -5.2, "orbital_gap_eV": 4.91, "zero_point_energy_kJ_per_mol": 1034.4, "entropy_at_298_K_J_per_mol_K": 723, "strongest_harmonic_infrared_bands_[cm⁻¹,km/mol]": [[496, 273], [1290, 280], [1612, 400], [1635, 990], [2978, 732]], "atoms_Å": "Al 0.000 0.000 0.000; C 1.714 -2.035 -1.873; N 0.781 -1.606 -0.879; C -0.069 -2.401 -0.258; C -0.127 -3.887 -0.393; N -0.879 -1.706 0.519; C -1.830 -2.302 1.402; H 1.235 -2.506 -2.741; H 2.463 -2.739 -1.487; H 2.254 -1.161 -2.240; H 0.020 -4.356 0.583; H 0.628 -4.264 -1.080; H -1.113 -4.194 -0.749; H -1.365 -2.929 2.176; H -2.569 -2.925 0.880; H -2.377 -1.511 1.915; C 2.489 -0.331 2.069; N 1.262 0.166 1.530; C 0.432 0.965 2.171; C 0.676 1.578 3.511; N -0.667 1.164 1.466; C -1.701 2.068 1.855; H 2.944 -0.999 1.336; H 2.353 -0.910 2.992; H 3.219 0.461 2.282; H 1.643 1.292 3.919; H 0.631 2.666 3.437; H -0.106 1.273 4.211; H -2.157 1.810 2.820; H -2.491 2.042 1.105; H -1.358 3.110 1.928; C -2.489 0.275 -2.076; N -1.238 0.568 -1.451; C -0.354 1.433 -1.912; C -0.551 2.334 -3.087; N 0.750 1.405 -1.189; C 1.839 2.309 -1.379; H -2.990 -0.502 -1.498; H -3.166 1.139 -2.112; H -2.382 -0.103 -3.101; H 0.213 2.138 -3.842; H -0.439 3.376 -2.781; H -1.533 2.205 -3.539; H 2.278 2.248 -2.384; H 1.562 3.360 -1.209; H 2.626 2.065 -0.665"}}, {"species": "H2O", "name": "water", "formula": "H2O", "smiles": "O", "spin": "singlet"}, {"species": "Al(OH)(Me-amd)2", "name": "bis(N,N'-dimethylacetamidinato)(hydroxo)aluminium", "formula": "C8H19AlN4O", "spin": "singlet", "starts_relaxed": {"by the learned potential": 32, "by DFT, until clearly higher": 1}, "in_PBE0-D3(BJ)": {"bonds_to_the_centre": [{"ligand": "OH", "count": 1, "distances_Å": {"Al–O": 1.733}, "bond_order": 0.73, "relaxed_force_constant_N_per_m": 340, "ligand's_intrinsic_charge_e": -0.54}, {"ligand": "Me-amd", "count": 1, "binds": "by 2 of its 2 possible donor atoms", "distances_Å": {"Al–N": [1.927, 1.996]}, "sum_of_those_bonds'_orders": 0.89, "ligand's_intrinsic_charge_e": -0.35}, {"ligand": "Me-amd", "count": 1, "binds": "by 2 of its 2 possible donor atoms", "distances_Å": {"Al–N": [1.925, 2.028]}, "sum_of_those_bonds'_orders": 0.87, "ligand's_intrinsic_charge_e": -0.37}], "angles_degrees": {"N–Al–N": [67, 100, 101, 116, 157], "N–Al–O": [99, 103, 122]}, "centre's_charge_e": {"intrinsic": 1.26, "Bader": 2.52}, "dipole_moment_D": 3.72, "highest_filled_level_eV": -5.68, "orbital_gap_eV": 5.34, "zero_point_energy_kJ_per_mol": 727.7, "entropy_at_298_K_J_per_mol_K": 605, "strongest_harmonic_infrared_bands_[cm⁻¹,km/mol]": [[708, 252], [1441, 181], [1571, 299], [1639, 701], [2992, 417]], "atoms_Å": "Al 0.000 0.000 0.000; O 0.592 -1.565 -0.449; H 1.489 -1.784 -0.209; C -3.023 -0.929 -0.850; N -1.842 -0.123 -0.758; C -1.586 0.906 -1.531; C -2.511 1.497 -2.540; N -0.360 1.371 -1.306; C 0.178 2.533 -1.941; H -3.184 -1.334 -1.856; H -3.931 -0.388 -0.556; H -2.918 -1.780 -0.178; H -3.478 0.999 -2.543; H -2.659 2.559 -2.334; H -2.072 1.421 -3.537; H 1.173 2.724 -1.540; H -0.423 3.435 -1.762; H 0.281 2.416 -3.027; C 2.938 1.288 0.855; N 1.581 0.840 0.952; C 0.843 0.956 2.033; C 1.274 1.552 3.331; N -0.378 0.471 1.828; C -1.409 0.467 2.819; H 3.585 0.871 1.637; H 3.032 2.381 0.895; H 3.348 0.966 -0.103; H 0.671 2.436 3.551; H 1.109 0.842 4.143; H 2.323 1.840 3.318; H -1.600 1.463 3.239; H -1.192 -0.209 3.656; H -2.336 0.127 2.358"}}, {"species": "HMe-amd", "name": "N,N'-dimethylacetamidine", "formula": "C4H10N2", "smiles": "CN=C(C)NC", "spin": "singlet"}], "run_times": ["search over shapes, conformers and spins, with the learned potential OrbMol-v2, 4 runs (3 to 46 atoms): 13 to 558 s each on 4 vCPUs (AMD EPYC).", "PBE0-D3(BJ) relaxations and vibrations, in the DFT code, 2 runs (33 to 46 atoms): 273 to 606 s each on 16 vCPUs (AMD EPYC).", "single points in four functionals, with PBE0's charges and bond orders, in the DFT code, 2 runs (33 to 46 atoms): 161 to 579 s each on 16 vCPUs (AMD EPYC).", "PBE0-D3(BJ) relaxations and vibrations, in the DFT code, 2 runs (3 to 16 atoms): 7 to 44 s each on 4 vCPUs (AMD EPYC).", "single points in four functionals, with PBE0's charges and bond orders, in the DFT code, 2 runs (3 to 16 atoms): 13 to 51 s each on 4 vCPUs (AMD EPYC).", "search for the saddle point, with the learned potential OrbMol-v2 (49 atoms): 3,968 s on 4 vCPUs (AMD EPYC).", "PBE0-D3(BJ) saddle search and vibrations, in the DFT code (49 atoms): 316 s on 32 vCPUs (AMD EPYC).", "single points in four functionals, with PBE0's charges and bond orders, in the DFT code (49 atoms): 277 s on 32 vCPUs (AMD EPYC)."]}